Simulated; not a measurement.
{"formula": "CuMg2AlSe4", "space_group": "I-42m", "property": "point defect", "of": {"defect": "Se vacancy"}, "method": {"name": "r²SCAN supercell at one k-point, searched from several starting structures in PBEsol, corrected for its size, and set against HSE06's band edges", "program": "VASP 6.6.1, with our DFT code for the band edges and the permittivity, and pydefect 0.10.1 for the correction", "known_error": "Seven anion vacancies' levels were 0.6 eV from measured ones on average; formation energies were 0.5 eV off for Schottky and Frenkel pairs, nearly all in halides, and a like calculation of neutral oxygen vacancies was 0.8 eV off."}, "notes": ["Charges from +2 to −4 were calculated, in a supercell of 48 atoms whose images lie 10.8 Å apart. There, at one mean-value k-point, away from Γ, VASP relaxed 20 defect structures with PBEsol, and then, with r²SCAN, the best at each charge that the defect held. A relaxation stops, often at its first step in the second functional, once it is predicted to gain under 4 meV more in the first or 8 meV in the second, and that gain is counted. One that runs out of steps may have up to 50 meV left. The size correction (after Kumagai and Oba) uses a static permittivity of 7.5 to 7.7 by axis.", "The remaining notes are on the crystal's structure and ground state.", "r²SCAN puts Cu's and Ag's filled d levels too high, so such a compound's gap is typically 0.6 to 1.1 eV too narrow, and can close."], "caution": "Some of these results are doubtful; see the notes after them.", "values": {"host_band_gap_eV": 2.72, "stable_charges": [2, 0, -1], "transition_levels": [{"charges": "+2/0", "above_valence_band_eV": 1.02, "below_conduction_band_eV": 1.7}, {"charges": "0/-1", "above_valence_band_eV": 2.34, "below_conduction_band_eV": 0.38}], "formation_energy_with_fermi_level_at_valence_band_top_eV": {"+2": 1.09, "+1": 2.27, "0": 3.13, "-1": 5.47, "-2": 8.48}, "formation_energy_with_fermi_level_in_mid_gap_eV": 3.13, "growth_for_these_energies": {"favours_the_defect": "most", "chemical_potentials_from_elements_at_0_K_eV": {"Se": -0.8}, "in_equilibrium_with": ["the phases into which the crystal would decompose, in its place", "elemental Cu", "solid MgSe from the Materials Project", "solid CuAlSe₂ from the Materials Project", "solid MgAl₂Se₄ (structure by analogy)"]}, "opposite_growth": {"chemical_potentials_from_elements_at_0_K_eV": {"Se": -0.06}, "in_equilibrium_with": ["the phases into which the crystal would decompose, in its place", "solid MgSe from the Materials Project", "solid CuAlSe₂ from the Materials Project", "solid MgAl₂Se₄ (structure by analogy)", "solid Cu₂AlSe₃ from OQMD"], "adds_to_formation_energy_eV": 0.74}, "unpaired_electrons": {"+2": 0, "0": 0, "-1": 1}, "capture_of_a_carrier": {"charge_before": 2, "captures": "electron", "zero_phonon_line_eV": 1.53, "relaxation_energy_eV": 1.17, "mean_phonon_energy_meV": 14, "huang_rhys_factor": 81.6, "classical_barrier_to_nonradiative_capture_eV": 0.03, "emission_peak_if_radiative_eV": null, "emission_width_at_300_K_eV": null}}, "structure": {"cell": {"a": 5.767, "c": 11.493}, "sites": [["Cu", "2a", 0, 0, 0], ["Mg", "4d", 0, 0.5, 0.25], ["Al", "2b", 0, 0, 0.5], ["Se", "8i", 0.2457, 0.2457, 0.3844]], "relaxed_in": "r²SCAN", "starting_structure": "a calculated one from the Alexandria database"}, "ground_state": {"method": "r²SCAN", "program": "our DFT code", "energy_above_hull_meV_per_atom": 18, "magnetic_order": "none"}, "notes_on_the_results": {"notes": ["Aligned by the mean electrostatic potential, HSE06's valence-band top lies 0.74 eV below r²SCAN's, and its conduction-band bottom 0.04 eV above r²SCAN's, whose gap is 1.94 eV with the supercell's settings. Unless it is said below, a deep level stays put while those edges move, so its depth changes by that edge's shift.", "The level (+2/0) takes more than one electron at once (negative U), and there the charge +1 lies 0.16 eV higher.", "At a charge of +2, its nearest Al (at first 2.40 Å away) moves about 0.75 Å outwards, its nearest Cu (at first 2.46 Å away) moves about 0.7 Å outwards, and its 2 nearest Mg (at first 2.56 Å away) move about 0.7 Å outwards. At a charge of 0, its nearest Al (at first 2.40 Å away) moves about 0.4 Å inwards, its nearest Cu (at first 2.46 Å away) moves about 0.65 Å outwards, and its 2 nearest Mg (at first 2.56 Å away) move about 0.35 Å inwards. At a charge of −1, with one unpaired electron and 45% of the atoms' spin on one Cu and one Al, one Cu atom nearby moves 1.5 Å towards the site, and then has 1 Al at 2.43 Å, 2 Mg at 2.78 Å and 2 Se at 2.89 Å.", "These energies put the crystal 18 meV per atom above its competing phases of other formulas, which is within the functional's error, so it is taken as level with them, which narrows the chemical potentials' range or fixes them.", "At a charge of +2 the defect can capture an electron from the conduction-band bottom, which frees 1.53 eV. The atoms then move, by 7.1 amu^½ Å in mass-weighted distance, and give 1.17 eV to phonons, so the emission peaks at 0.37 eV. Of that relaxation, 0.07 eV is the correction for the cell's size, mostly for the ions' polarisation beyond it. The motion and its forces are only those within the cell. By the forces that set off that motion, the phonons' mean energy is 14 meV, and so the Huang–Rhys factor is 82. That makes the band 0.30 eV wide at half its height in the cold, and 0.59 eV at 300 K. The two states' parabolas cross 0.03 eV up, which is the classical barrier to capture without light. Any error in HSE06's gap passes into these energies. This capture is at the level (+2/+1), 1.18 eV above the valence-band top and 1.53 eV below the conduction-band bottom. That isn't among the levels above, since the state at a charge of +1 misses being stable by 0.16 eV where it comes nearest. In that state, with one unpaired electron and 42% of the atoms' spin on one Al and one Se, its nearest Al (at first 2.40 Å away) moves about 0.05 Å outwards, its nearest Cu (at first 2.46 Å away) moves about 0.65 Å outwards, and its 2 nearest Mg (at first 2.56 Å away) move about 0.05 Å outwards. Stiff modes rule the phonons' mean energy, so the Huang–Rhys factor is a lower bound. By these energies so much of what the capture frees goes to phonons that it would hardly give light, so its peak and width are only for information. In our tests in GaN, this method's emission peaks were 0.15 to 0.9 eV too low.", "With the Fermi level at the valence-band top, the formation energy is 12.67 eV at a charge of −3 and 17.19 eV at −4. By these runs those charges are never stable, and in a larger cell the defect may not keep them.", "Only the nearest neighbours are listed, so longer bonds may be left out. HSE06 often makes so wide a gap too narrow, by a few tenths of an eV or, in the widest, by over 2 eV, so levels may lie further from one edge or both than is given, and one just inside the true gap may be missed. The edges' error also passes into the formation energies of charged states, and of those with a shallow or localised carrier."]}, "run_times": {"this_property": ["Our DFT code, r²SCAN single point (8 atoms, 75 k-points): 10 s on 4 vCPUs (AMD EPYC).", "Our DFT code, HSE06 single point with band energies (8 atoms, 75 k-points, bands at 2 k-points): 40 s on 16 vCPUs (AMD EPYC).", "Our DFT code, r²SCAN single point with band energies (8 atoms, 5×5×5 k-mesh, bands at 4 k-points): 11 s on 4 vCPUs (AMD EPYC).", "Our DFT code, r²SCAN DFPT Γ-point phonons, permittivity and Born charges with their ground state (8 atoms, 75 k-points, further k-points of its own for the field's response): 34 s on 16 vCPUs (AMD EPYC).", "pydefect, finite-size charge corrections, 26 runs: 2 to 4 s each on 4 vCPUs (AMD EPYC), summing to 68 s.", "Its runs, timed or not, include those on the perfect crystal, and any on an element, but not those behind its hull of competing phases."]}}